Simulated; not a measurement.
{"formula": "NiIn3Sn", "space_group": "C2/m", "property": "electric field gradients and quadrupole couplings", "method": {"name": "r²SCAN", "program": "our DFT code", "known_error": "In our tests on 74 crystals, 83 quadrupole couplings of various elements lay typically 10% from the measured ones, and within 25% four times in five, though small ones can be far off."}, "notes": ["The gradients are for atoms at rest. Vzz is the tensor's principal value of largest size. A coupling is the size of eQVzz/h, for the isotope's tabulated quadrupole moment Q (Stone, IAEA, INDC(NDS)-0833, 2021). A site's number counts its element's sites in the structure's order.", "Spin–orbit coupling is left out, which can move the gradients at and beside In and Sn. In our tests it moved some heavy elements' by next to nothing, and Bi's in Bi₂Se₃ by over half.", "The gradient at Ni is less sure than the known error says. In our repeats of gradients over 0.3 × 10²¹ V/m² that passed our other checks, our DFT code's and VASP's sizes differed by over a quarter at 17 of 48 sites of Ni and 12 of 44 of Ir, against 4% of all others.", "The remaining notes are on the crystal's structure and ground state.", "r²SCAN puts grey tin, the reference for Sn, about 0.1 eV per atom too far below white tin, the metal (against the real difference in Mehl et al., arXiv:2010.07168). So a metal's formation energy can be about 0.1 eV too high for each Sn atom, as our fit to measured intermetallics also finds, with a wide scatter. That changes its energy above the hull only where elemental Sn is a competing phase."], "caution": "Some of these results are doubtful; see the notes after them.", "structure": {"cell": {"a": 10.578, "b": 8.224, "c": 6.61, "beta": 128.07}, "sites": [["Ni", "4i", 0.2421, 0, 0.1212], ["In", "4i", 0.4519, 0, 0.6676], ["In", "8j", 0.2436, 0.3065, 0.2122], ["Sn", "4i", 0.0588, 0, 0.2761]], "relaxed_in": "r²SCAN", "starting_structure": "a calculated one from the Alexandria database"}, "values": {"sites": {"Ni": {"Vzz_1e21_V_per_m2": 0.73, "asymmetry": 0.35, "isotope": "61Ni", "quadrupole_coupling_size_MHz": 2.86, "highest_NQR_line_MHz": 1.46}, "In1": {"Vzz_1e21_V_per_m2": 12.9, "asymmetry": 0.66, "Vzz_axis": "along b", "isotope": "115In", "quadrupole_coupling_size_MHz": 241, "highest_NQR_line_MHz": 38.7}, "In2": {"Vzz_1e21_V_per_m2": 11.3, "asymmetry": 0.56, "Vzz_axis": "at 87° to its shortest bond (to Ni)", "isotope": "115In", "quadrupole_coupling_size_MHz": 210, "highest_NQR_line_MHz": 34.1}, "Sn": {"Vzz_1e21_V_per_m2": 11.7, "asymmetry": 0.5}}}, "ground_state": {"method": "r²SCAN", "program": "our DFT code", "energy_above_hull_meV_per_atom": 102, "magnetic_order": "none"}, "notes_on_the_results": {"notes": ["By Löwdin's projections, In1's p orbital along the axis of Vzz holds 0.54 electrons, and the two across it 0.67 each on average; In2's p orbital along the axis of Vzz holds 0.55 electrons, and the two across it 0.67 each on average. These counts move charge from anions to cations, so they compare only between sites with like neighbours, and to about 0.03 electron. In our tests an imbalance of under 0.2 electron followed the gradient poorly.", "At Ni and Sn, a coarser mesh of k-points may change the gradient by up to a quarter, or by 0.04 × 10²¹ V/m² where it is small."]}, "run_times": {"this_property": ["Our DFT code, r²SCAN single point with electric field gradients, 2 runs (10 atoms): 28 s (800 k-points) and 39 s (1,872 k-points) on 16 vCPUs.", "Our DFT code, r²SCAN single point (10 atoms, 360 k-points): 21 s on 16 vCPUs (AMD EPYC).", "Together these used 23 vCPU-minutes."]}}